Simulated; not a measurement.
{"formula": "TiNbB4", "space_group": "P6/mmm", "property": "electric field gradients and quadrupole couplings", "method": {"name": "r²SCAN", "program": "dft", "known_error": "In our tests on 74 crystals, 83 quadrupole couplings of various elements lay typically 10% from the measured ones, and within 25% four times in five, though small ones can be far off."}, "notes": ["The gradients are for atoms at rest. Vzz is the tensor's principal value of largest size. A coupling is the size of eQVzz/h, for the isotope's tabulated quadrupole moment Q (Stone, IAEA, INDC(NDS)-0833, 2021)."], "caution": "Some of these results are doubtful; see the notes after them.", "values": {"sites": {"Ti": {"Vzz_1e21_V_per_m2": 2.28, "asymmetry": 0.0, "isotope": "49Ti", "quadrupole_coupling_size_MHz": 13.6, "highest_NQR_line_MHz": 2.92}, "Nb": {"Vzz_1e21_V_per_m2": 4.08, "asymmetry": 0.0, "isotope": "93Nb", "quadrupole_coupling_size_MHz": 31.6, "highest_NQR_line_MHz": 5.27}, "B": {"Vzz_1e21_V_per_m2": 0.18, "asymmetry": 0.0, "Vzz_axis": "along c", "isotope": "11B", "quadrupole_coupling_size_MHz": 0.172, "highest_NQR_line_MHz": 0.086}}}, "structure": {"cell": {"a": 3.065, "c": 6.538}, "sites": [["Ti", "1a", 0, 0, 0], ["Nb", "1b", 0, 0, 0.5], ["B", "4h", "1/3", "2/3", 0.2417]], "relaxed_in": "r²SCAN", "starting_structure": "a calculated one from the Materials Project"}, "ground_state": {"method": "r²SCAN", "program": "dft", "energy_above_hull_meV_per_atom": 0, "magnetic_order": "none"}, "notes_on_the_results": {"notes": ["By Löwdin's projections, B's p orbital along the axis of Vzz holds 0.91 electrons, and the two across it 0.86 each on average. These counts move charge from anions to cations, so they compare only between sites with like neighbours, and to about 0.03 electron. In our tests an imbalance of under 0.2 electron followed the gradient poorly.", "At Ti and Nb, a coarser mesh of k-points may change the gradient by up to a quarter, or by 0.04 × 10²¹ V/m² where it is small."]}, "run_times": {"this_property": ["r²SCAN single point with electric field gradients, 2 runs (6 atoms): 8 s (4,410 k-points) and 16 s (9,477 k-points) on 4 vCPUs (AMD EPYC).", "r²SCAN single point (6 atoms, 2,048 k-points): 6 s on 4 vCPUs (AMD EPYC).", "Together these used 2.0 vCPU-minutes."]}}